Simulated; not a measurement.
{"formula": "Rb3ErY2Se6", "space_group": "C2/m", "property": "refractive index and optical absorption", "method": {"name": "r²SCAN+rVV10 by independent particles, moved to HSE06's gap, without excitons, local fields, phonons or spin–orbit coupling", "program": "our DFT code", "known_error": "We have no test with 4f electrons held in the core, and in our tests on 54 other crystals with direct gaps over 1.2 eV, it missed the refractive index measured below the gap by 3% on average."}, "notes": ["The 4f electrons of Er are held in the core, so every transition from or to them is missing, and the real crystal can absorb light below these onsets.", "The onsets share the error of HSE06's gap. In our tests on six semiconductors with 4f electrons in the core, HSE06's gap was narrower than the measured one, mostly an edge of absorption, by 0.35 eV on average and by up to 0.6.", "Coordinates of k are in the reciprocal axes of the conventional cell.", "The remaining notes are on the crystal's structure and ground state.", "Er is calculated as trivalent, with its 4f electrons held in the core, so their moment and levels are left out. Its PAW file is pslibrary's, regenerated with an added f projector that was set by agreement with VASP.", "The gap in r²SCAN+rVV10 is usually too narrow, but the 4f levels that are left out, above all Pr's and Tb's, can really lie inside a wide gap, and make the real one narrower still."], "structure": {"cell": {"a": 7.246, "b": 12.554, "c": 8.254, "beta": 107.02}, "sites": [["Rb", "2a", 0, 0, 0], ["Rb", "4g", 0, 0.3327, 0], ["Er", "2d", 0, 0.5, 0.5], ["Y", "4h", 0, 0.1666, 0.5], ["Se", "4i", 0.2352, 0, 0.6972], ["Se", "8j", 0.2309, 0.3347, 0.6969]], "relaxed_in": "r²SCAN+rVV10", "starting_structure": "a calculated one from the Alexandria database"}, "values": {"refractive_index_at_long_wavelengths": 2.25, "electronic_permittivity": 5.07, "refractive_index_at_589_nm": 2.38, "refractive_index_at_589_nm_by_polarisation": {"perpendicular to the ab plane": 2.3, "along b": 2.43, "along a": 2.43}, "birefringence_at_long_wavelengths": 0.096, "birefringence_at_589_nm": 0.132, "abbe_number": 12, "onset_of_direct_absorption_at_1_per_μm_eV": 3.58, "onset_above_band_gap_eV": 0.82, "onset_of_direct_absorption_at_10_per_μm_eV": 3.65, "direct_absorption_at_589_nm_per_μm": 0, "efficiency_of_an_ideal_solar_cell_0.5_μm_thick_by_direct_absorption_percent": 0.7}, "ground_state": {"method": "r²SCAN+rVV10", "program": "our DFT code", "energy_above_hull_meV_per_atom": 0, "magnetic_order_without_4f_moments": "none"}, "notes_on_the_results": {"notes": ["Every transition is moved up by 0.52 eV, which makes the least direct gap 3.28 eV, as in HSE06. The band gap in HSE06 is 2.76 eV, and without phonons nothing is absorbed between the two.", "The transition across r²SCAN+rVV10's least direct gap, at a point near k = (0, 0.89, 0), is forbidden or nearly so: its Kane energy 2|p|²/m is under 0.01 eV. The first transition at that point whose mean Kane energy is 1 eV or more lies 0.41 eV higher.", "Direct absorption that is under 1 per μm, but can still matter in a thick piece, begins at the least direct gap of 3.28 eV.", "Up to 10 eV, the mean ε₂, smoothed by 0.1 eV, has peaks of 8.8 at 4.1 eV, 7.9 at 6.4 eV and 7.6 at 7.4 eV.", "Sunlight (AM1.5G) offers 3.4 mA/cm² above the band gap of 2.76 eV, of which a film 500 nm thick on a mirror, with no reflection at its front, absorbs 0.3 by direct transitions. With only the radiative loss of a perfect absorber with that gap, a film's efficiency would be 0.7%. With so indirect a gap a real film also absorbs with a phonon's help, as silicon does, and could be far more efficient."]}, "run_times": {"this_property": ["Our DFT code, HSE06 single point with band energies (12 atoms, 30 k-points, bands at 6 k-points): 4.0 min on 16 vCPUs (Intel Xeon).", "Our DFT code, r²SCAN+rVV10 single point with independent-particle optics (12 atoms, 48 k-points, 157 bands, k·p interpolation between the k-points): 3.4 min on 4 vCPUs (Intel Xeon).", "Our DFT code, r²SCAN+rVV10 single point with independent-particle optics (12 atoms, 48 k-points, 1 k-point for the optics, 42 empty bands): 64 s on 4 vCPUs (Intel Xeon).", "Together these used 81 vCPU-minutes."]}}